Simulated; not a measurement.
{"formula": "Cu2MgSnSe4", "space_group": "I-42m", "property": "electric field gradients and quadrupole couplings", "method": {"name": "r²SCAN", "program": "dft", "known_error": "In our tests on 74 crystals, 83 quadrupole couplings of various elements lay typically 10% from the measured ones, and within 25% four times in five, though small ones can be far off."}, "notes": ["The gradients are for atoms at rest. Vzz is the tensor's principal value of largest size. A coupling is the size of eQVzz/h, for the isotope's tabulated quadrupole moment Q (Stone, IAEA, INDC(NDS)-0833, 2021).", "Spin–orbit coupling is left out, which can move the gradients at and beside Sn. In our tests it moved some heavy elements' by next to nothing, and Bi's in Bi₂Se₃ by over half.", "The remaining notes are on the crystal's structure and ground state.", "The ground state's two gaps alone don't show whether spin–orbit coupling has inverted the bands.", "r²SCAN puts Cu's and Ag's filled d levels too high, so such a compound's gap is typically 0.6 to 1.1 eV too narrow, and can close."], "structure": {"cell": {"a": 5.799, "c": 11.425}, "sites": [["Cu", "4d", 0, 0.5, 0.25], ["Mg", "2a", 0, 0, 0], ["Sn", "2b", 0, 0, 0.5], ["Se", "8i", 0.2505, 0.2505, 0.1373]], "relaxed_in": "r²SCAN", "starting_structure": "a calculated one from the Open Quantum Materials Database"}, "values": {"sites": {"Cu": {"Vzz_1e21_V_per_m2": -0.56, "asymmetry": 0.0, "Vzz_axis": "along c", "isotope": "63Cu", "quadrupole_coupling_size_MHz": 3.0, "highest_NQR_line_MHz": 1.5}, "Mg": {"Vzz_1e21_V_per_m2": 0.092, "asymmetry": 0.0, "isotope": "25Mg", "quadrupole_coupling_size_MHz": 0.444, "highest_NQR_line_MHz": 0.133}, "Sn": {"Vzz_1e21_V_per_m2": 0.192, "asymmetry": 0.0}, "Se": {"Vzz_1e21_V_per_m2": 27.0, "asymmetry": 0.08}}}, "ground_state": {"method": "r²SCAN", "program": "dft", "energy_above_hull_meV_per_atom": 20, "magnetic_order": "none"}, "notes_on_the_results": {"notes": ["By Löwdin's projections, Cu's d orbitals hold 9.83 electrons, and dxy + dx²−y² − (dxz + dyz)/2 − dz² is −0.03, with z along the axis of Vzz. These counts move charge from anions to cations, so they compare only between sites with like neighbours, and to about 0.03 electron. A positive imbalance makes Vzz more positive, but uneven p orbitals, which aren't counted, often outweigh it."]}, "run_times": {"this_property": ["r²SCAN single point with electric field gradients (8 atoms, 200 k-points): 11 s on 4 vCPUs (AMD EPYC).", "r²SCAN single point (8 atoms, 200 k-points): 10 s on 4 vCPUs (AMD EPYC).", "Together these used 84 vCPU-seconds."]}}